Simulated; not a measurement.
{"formula": "Y2CuAuGe2", "space_group": "P3m1", "property": "electric field gradients and quadrupole couplings", "method": {"name": "r²SCAN", "program": "dft", "known_error": "These runs use's own PAW data, which differ from the ground state's."}, "notes": ["The gradients are for atoms at rest. Vzz is the tensor's principal value of largest size. A coupling is the size of eQVzz/h, for the isotope's tabulated quadrupole moment Q (Stone, IAEA, INDC(NDS)-0833, 2021). A site's number counts its element's sites in the structure's order.", "Spin–orbit coupling is left out, which can move the gradients at and beside Au. In our tests it moved some heavy elements' by next to nothing, and Bi's in Bi₂Se₃ by over half."], "structure": {"cell": {"a": 4.34, "c": 7.337}, "sites": [["Y", "1a", 0, 0, 0], ["Y", "1a", 0, 0, 0.4919], ["Cu", "1b", "1/3", "2/3", 0.2106], ["Au", "1c", "2/3", "1/3", 0.7117], ["Ge", "1b", "1/3", "2/3", 0.7897], ["Ge", "1c", "2/3", "1/3", 0.2703]], "relaxed_in": "r²SCAN", "starting_structure": "a calculated one from the Open Quantum Materials Database"}, "values": {"sites": {"Y1": {"Vzz_1e21_V_per_m2": -0.28, "asymmetry": 0.0}, "Y2": {"Vzz_1e21_V_per_m2": -0.44, "asymmetry": 0.0}, "Cu": {"Vzz_1e21_V_per_m2": 2.62, "asymmetry": 0.0, "isotope": "63Cu", "quadrupole_coupling_size_MHz": 13.9, "highest_NQR_line_MHz": 6.96}, "Au": {"Vzz_1e21_V_per_m2": 28.9, "asymmetry": 0.0, "Vzz_axis": "along c", "isotope": "197Au", "quadrupole_coupling_size_MHz": 382, "highest_NQR_line_MHz": 191}, "Ge1": {"Vzz_1e21_V_per_m2": 2.39, "asymmetry": 0.0, "isotope": "73Ge", "quadrupole_coupling_size_MHz": 11.3, "highest_NQR_line_MHz": 1.89}, "Ge2": {"Vzz_1e21_V_per_m2": 4.71, "asymmetry": 0.0, "isotope": "73Ge", "quadrupole_coupling_size_MHz": 22.3, "highest_NQR_line_MHz": 3.72}}}, "ground_state": {"method": "r²SCAN", "program": "dft", "energy_above_hull_meV_per_atom": 17, "magnetic_order": "none"}, "notes_on_the_results": {"notes": ["By Löwdin's projections in the DFT code, Au's d orbitals hold 9.55 electrons, and dxy + dx²−y² − (dxz + dyz)/2 − dz² is −0.08, with z along the axis of Vzz. These counts move charge from anions to cations, so they compare only between sites with like neighbours, and to about 0.03 electron. A positive imbalance makes Vzz more positive, but uneven p orbitals, which aren't counted, often outweigh it.", "The gradient at Au is less sure than the known error says. Those of linear gold(I) were 11 to 38% too small, and those of square-planar gold(III) up to 1.9 mm/s off, most of all where the measured one is near zero.", "At Y1, Y2, Cu, Ge1 and Ge2, a coarser mesh of k-points may change the gradient by up to a quarter, or by 0.04 × 10²¹ V/m² where it is small."]}, "run_times": {"this_property": ["r²SCAN single point with electric field gradients (6 atoms, 3,600 k-points): 47 s on 4 vCPUs (Intel Xeon).", "r²SCAN single point with electric field gradients on a coarser k-mesh as a check (6 atoms, 1,944 k-points): 33 s on 4 vCPUs (Intel Xeon).", "r²SCAN single point (6 atoms, 972 k-points): 32 s on 4 vCPUs (AMD EPYC).", "Together these used 7.5 vCPU-minutes."]}}